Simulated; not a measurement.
{"property": "core-level binding energies and their shifts (XPS)", "surface": "bare cubic TaN(100), distorted", "species": "SiMe3(OMe) (methoxytrimethylsilane), adsorbed whole. Its O is bonded to 1 Ta of the surface.", "series": ["Core levels after adsorption of trimethylsilyl compounds, Me3SiX, on bare cubic TaN(100), distorted, changing the group X", "Core levels after adsorption of SiMe3(OMe) on the bare (100) faces of cubic nitrides and carbides, changing the compound"], "slab": "The slab was cut from the bulk crystal, with 3 atomic layers. The lowest is held at the bulk's places. The best arrangements from annealing with the learned potential PET-MAD-S were at most 0.01 eV lower in DFT. Here its cell has 48 Ta, 48 N, Si, 4 C, 12 H and O in all, on 1.54 nm², which makes 0.65 of the added species per nm². Real cubic TaN has vacancies. This perfect, thin slab distorts, which lifts one top N in four and lowers the energy by about 0.17 eV for each top Ta. That pattern is this cell's, not a measured one, and an adsorbate can change it. The clean face is metastable, as a rearranged form of a slab of 64 atoms lies about 0.9 eV lower in r²SCAN+rVV10.", "definition": "A binding energy is the energy that takes one electron out of that atom's core shell, with the other electrons relaxed and the nuclei held, as in the main line of an X-ray photoelectron spectrum (XPS). It counts from the Fermi level. For a shift from a gas, the clean face's work function is added. A shift is this line less the other, so that a positive one is a higher binding energy. Its initial-state part is the change in the depth of the shell's Kohn–Sham level without a hole, and its final-state part is the rest, which is negative where the hole is better screened. Satellites, multiplets and vibrations are left out.", "method": "Plane-wave PAW DFT in VASP 6.6.1, in r²SCAN, RPBE and PBEsol, all on that one structure, with a cutoff of 450 eV, real-space projectors, Gaussian smearing of 0.15 eV, a Γ-centred 3×3 mesh, and the Coulomb kernel cut off across the vacuum. The PAW files are Ta_pv, N_GW, Si_GW, C, H and O. Each energy is the difference of two self-consistent total energies, with and without the hole (ΔSCF). The hole is spherical and has no spin, and the rest of the core is frozen. The runs have no spin. The electron goes to the Fermi level. Our own classical correction, for a charge and its mirror image with the calculated dipole, takes out the repulsion of the hole's periodic images. Charges are Bader's, from critic2, and count the hole's own. They're only a rough guide to a shift, since a hole makes its atom's basin swell, and the border between two atoms of one element moves easily. So a species' gain of Bader electrons overstates what the hole draws from the slab, most of all where its atom is bonded to the surface. A bond here is a distance within about 0.4 Å of the sum of two covalent radii.", "scale": "The calculation gives only differences, so each functional is made to match one measured line of each element, which no shift depends on: Si 2p3/2 at 107.1 eV in SiH4 gas (our estimate from the 107.3 eV that Ozaki et al., 2016 give for Si 2p, which we take for the doublet's centre); O 1s at 539.9 eV in H2O gas (as given by Ozaki et al., 2016); C 1s at 290.84 eV in CH4 gas (as given by Wang and Chong, 2025); Ta 4f7/2 at 21.6 eV from the Fermi level in tantalum (as given by the X-Ray Data Booklet); N 1s at 405.52 eV in NH3 gas (as given by Jana and Herbert, 2023).", "known_errors": "Our lab check was on faces of metals, clean and with atoms or small molecules. r²SCAN missed 19 measured shifts of the substrate's own top atoms by 0.07 eV on average, or 20% of their mean size (RPBE by 0.06 eV and PBEsol by 0.06 eV), and by 0.1 at most, and had the right sign in 15 of the 15 of 0.2 eV or more. It missed 34 binding energies by 0.20 eV on average, or 0.05% (RPBE by 0.26 eV and PBEsol by 0.27 eV), and by 0.7 at most. In a change of those from one species or surface to another it missed by 0.29 eV, or 23% of the changes' mean size. That met our own marks. It had no case like this one, with such a species on this sort of substrate, so these values' errors may be larger. The scale of Ta is set in a metallic crystal, and carries over to other materials less well. On such scales r²SCAN's binding energies of gases were off from measurements by -0.1 to +0.1 eV for Sn, -1.2 to -0.3 eV for Ti, -1.1 to -0.3 eV for Cr, +0.3 to +0.4 eV for Fe and +0.2 to +0.9 eV for Co (at most 0.3%), and no other element was tested. A distance between such a line and another element's has that error too, and shifts between like compounds should be surer. On the molecules by which we chose the PAW files, r²SCAN's shifts differed on average from those of all-electron PySCF, whose whole core relaxes, by 0.18 eV for Si (7%; 6 molecules; 0.11 eV in the final-state part alone), 0.03 eV for O (2%; 8 molecules; 0.05 eV in the final-state part alone), 0.05 eV for C (1%; 10 molecules; 0.03 eV in the final-state part alone), 0.19 eV for Ta (6%; 3 molecules; 0.07 eV in the final-state part alone) and 0.04 eV for N (1%; 8 molecules; 0.02 eV in the final-state part alone). In tests on Al, Cu or Ru, a line moved by 0.02 eV on average and 0.07 at most with the holes twice as far apart, at the same coverage (6 holes, in PBEsol); by 0.01 eV on average and 0.02 at most with a finer k-mesh (6 holes, in PBEsol); by 0.04 eV on average and 0.14 at most with a cutoff of 600 eV and exact projectors (6 holes, in r²SCAN). At the top of a tall species the holes' distance moved one by 0.11 eV. No thicker slab of a metal was tested. No shift of a surface species from a free molecule was checked against measurements, and such a one also has the error of the face's vacuum level. The lines are for this coverage, and include the field of the species in the other cells. In three PBEsol tests outside metals, a quarter of the coverage moved a line by 0.14 to 0.37 eV, or 14 to 27% of the species' change to the vacuum level. A line also depends on its structure: bonds 0.02 Å shorter moved one molecule's Hf 4f by 0.22 eV.", "substrate": {"about": "Its own lines are of a hole in a supercell of 128 atoms of the bulk crystal, at the slab's calculated lattice. The scales' crystals have lattices of their own, so even a pure metal's line can differ a little from the one that sets its scale.", "doubt": "Ta's levels in the clean slab's middle lie 0.8 eV higher than the bulk's, from the Fermi level in r²SCAN. So the slab is probably too thin, or too distorted, and its lines and shifts may be off by as much.", "binding_energy_eV": {"Ta 4f7/2": {"r²SCAN": 24.02, "RPBE": 23.92, "PBEsol": 23.89}, "N 1s": {"r²SCAN": 398.42, "RPBE": 398.45, "PBEsol": 398.64}}, "clean_face's_work_function_eV": {"r²SCAN": 3.28, "RPBE": 3.18, "PBEsol": 3.49}, "work_function_with_the_species_in_r²SCAN_eV": 2.5}, "lines": [{"line": "Si 2p3/2", "atom": "Si1", "which_is": "Si in SiMe3(OMe), bonded to O and 3 C", "atoms_like_it_with_itself": 1, "bond_lengths_ang": {"O": [1.71], "C": [1.86, 1.86, 1.87]}, "height_over_the_clean_face's_outermost_heavy_atom_ang": 2.8, "doubt": "With a hole in every cell the work function is under 2 eV, so the species probably draws too many electrons. In one such test, putting the holes twice as far apart cut those by 30%, and the line by 0.11 eV.", "binding_energy_eV": {"r²SCAN": 102.87, "RPBE": 102.69, "PBEsol": 102.58}, "shifts": [{"from": "free SiMe3(OMe)'s Si bonded to O and 3 C", "eV": {"r²SCAN": -0.16, "RPBE": -0.35, "PBEsol": -0.23}, "initial-state_part_in_r²SCAN_eV": 1.62, "final-state_part_in_r²SCAN_eV": -1.78}], "in_r²SCAN": {"bader_charge_without_and_with_the_hole_e": [2.89, 2.11], "species'_gain_of_bader_electrons_with_the_hole": 0.53, "correction_for_the_hole's_images_already_included_eV": -0.04}}, {"line": "O 1s", "atom": "O2", "which_is": "O in SiMe3(OMe), bonded to C and Si, and to Ta of the surface", "atoms_like_it_with_itself": 1, "bond_lengths_ang": {"C": [1.45], "Si": [1.71], "surface Ta": [2.32]}, "height_over_the_clean_face's_outermost_heavy_atom_ang": 1.7, "doubt": "With a hole in every cell the work function is under 2 eV, so the species probably draws too many electrons. In one such test, putting the holes twice as far apart cut those by 30%, and the line by 0.11 eV.", "binding_energy_eV": {"r²SCAN": 534.2, "RPBE": 534.02, "PBEsol": 534.06}, "shifts": [{"from": "free SiMe3(OMe)'s O bonded to C and Si", "eV": {"r²SCAN": -0.1, "RPBE": -0.3, "PBEsol": -0.13}, "initial-state_part_in_r²SCAN_eV": 2.24, "final-state_part_in_r²SCAN_eV": -2.34}], "in_r²SCAN": {"bader_charge_without_and_with_the_hole_e": [-1.38, -0.83], "species'_gain_of_bader_electrons_with_the_hole": 0.47, "correction_for_the_hole's_images_already_included_eV": -0.02}}, {"line": "C 1s", "atom": "C3", "which_is": "C in SiMe3(OMe), bonded to 3 H and Si", "atoms_like_it_with_itself": 3, "bond_lengths_ang": {"H": [1.09, 1.09, 1.09], "Si": [1.87]}, "height_over_the_clean_face's_outermost_heavy_atom_ang": 4.3, "doubt": "The hole draws much of an electron from the slab, although it lies over 4 Å above the surface. That state may be weak in a spectrum, whose main line would then lie higher.", "binding_energy_eV": {"r²SCAN": 286.17, "RPBE": 285.98, "PBEsol": 286.0}, "shifts": [{"from": "free SiMe3(OMe)'s C bonded to 3 H and Si", "eV": {"r²SCAN": -0.36, "RPBE": -0.62, "PBEsol": -0.37}, "initial-state_part_in_r²SCAN_eV": 1.19, "final-state_part_in_r²SCAN_eV": -1.55}], "in_r²SCAN": {"bader_charge_without_and_with_the_hole_e": [-0.69, -1.5], "species'_gain_of_bader_electrons_with_the_hole": 0.71, "range_of_the_like_atoms'_initial-state_shifts_from_this_one_eV": [-0.08, 0.23], "correction_for_the_hole's_images_already_included_eV": -0.01}}, {"line": "C 1s", "atom": "C4", "which_is": "C in SiMe3(OMe), bonded to 3 H and O", "atoms_like_it_with_itself": 1, "bond_lengths_ang": {"H": [1.09, 1.09, 1.09], "O": [1.45]}, "height_over_the_clean_face's_outermost_heavy_atom_ang": 2.2, "binding_energy_eV": {"r²SCAN": 287.65, "RPBE": 287.44, "PBEsol": 287.34}, "shifts": [{"from": "free SiMe3(OMe)'s C bonded to 3 H and O", "eV": {"r²SCAN": -1.21, "RPBE": -1.4, "PBEsol": -1.25}, "initial-state_part_in_r²SCAN_eV": 1.24, "final-state_part_in_r²SCAN_eV": -2.45}], "in_r²SCAN": {"bader_charge_without_and_with_the_hole_e": [0.39, -0.75], "species'_gain_of_bader_electrons_with_the_hole": 0.56, "correction_for_the_hole's_images_already_included_eV": -0.01}}, {"line": "Ta 4f7/2", "atom": "Ta5", "which_is": "surface Ta bonded to 5 N, and to O of the species", "atoms_like_it_with_itself": 1, "bond_lengths_ang": {"N": [2.17, 2.2, 2.22, 2.27, 2.28], "species O": [2.32]}, "height_over_the_clean_face's_outermost_heavy_atom_ang": -0.6, "binding_energy_eV": {"r²SCAN": 24.05, "RPBE": 23.91, "PBEsol": 23.89}, "shifts": [{"from": "the substrate's own line", "eV": {"r²SCAN": 0.03, "RPBE": 0.0, "PBEsol": 0.0}, "initial-state_part_in_r²SCAN_eV": -0.05, "final-state_part_in_r²SCAN_eV": 0.08}], "in_r²SCAN": {"bader_charge_without_and_with_the_hole_e": [1.92, 1.42], "correction_for_the_hole's_images_already_included_eV": 0.0}}], "agreement_of_the_functionals": {"shifts_whose_sign_they_agree_on": 4, "shifts_whose_sign_they_disagree_on": 0, "other_shifts_within_0.1_eV_of_zero_in_one_or_more": 1, "their_mean_span": "0.17 eV, or 46% of the shifts' mean size"}, "clean_face's_top_atoms'_binding_energies_in_r²SCAN_eV": ["Ta bonded to 5 N, 0.7 Å deep: 23.85"], "structure": {"about": "In Å, with z along the outward normal. The atoms with lines are numbered, and the rest of the species and the slab's nearest atoms follow.", "cell_ang": [[12.409, 0.0, 0.0], [0.0, 12.409, 0.0], [0.0, 0.0, 20.0]], "atoms": ["Si1 0.00 0.00 0.00", "O2 -0.49 1.21 -1.10", "C3 -0.97 0.24 1.57", "C4 -0.53 2.54 -0.53", "Ta5 -0.68 1.13 -3.41", "C 1.83 0.20 0.27", "H 2.17 -0.45 1.08", "H 2.09 1.22 0.54", "H 2.39 -0.07 -0.63", "H -2.04 0.37 1.35", "H -0.88 -0.66 2.19", "H -0.65 1.08 2.18", "C -0.41 -1.71 -0.62", "H -0.31 -2.42 0.21", "H 0.32 -2.07 -1.36", "H -1.44 -1.79 -0.97", "H -0.31 2.51 0.54", "H -1.53 2.96 -0.68", "H 0.23 3.15 -1.03", "N -2.15 -0.41 -2.96", "N -0.60 0.96 -5.60", "N -2.20 2.73 -3.15", "N 1.00 -0.38 -3.35", "N 0.94 2.73 -3.33", "Ta -0.68 -1.94 -3.49", "N 0.93 -3.51 -3.32", "N -2.20 -3.50 -3.14", "Ta -0.72 4.36 -3.48", "Ta -1.99 2.71 -5.47", "Ta -3.61 1.06 -3.46", "Ta -2.26 -0.37 -5.41", "Ta 0.74 2.69 -5.53", "N 4.08 -0.38 -3.15", "Ta 2.65 -2.03 -3.47", "Ta 2.65 1.26 -3.47", "Ta 1.15 -0.38 -5.52", "Ta -3.63 -1.84 -3.46", "N -2.13 5.81 -2.73", "Ta 2.63 4.19 -3.47"]}, "run_times": ["the ground state of a slab in VASP, in PBEsol and then RPBE and then r²SCAN (114 atoms): 3,209 s on 16 vCPUs (AMD EPYC).", "a core hole of a slab in VASP, in PBEsol and then RPBE and then r²SCAN, 5 runs (114 atoms): 2,599 to 3,990 s each on 16 vCPUs (AMD EPYC, Intel Xeon)."]}